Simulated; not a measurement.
{"formula": "Ag3InGa2Se6", "space_group": "I-4", "property": "Raman spectrum", "method": {"name": "harmonic modes at Γ, from force constants by displacements in r²SCAN+rVV10, and Born charges and Raman tensors by perturbation theory in r²SCAN, with Placzek's formula for a powder's areas at 532 nm and 300 K, off resonance", "program": "The DFT code, with our own scripts for the modes, their symmetries and their areas", "known_error": "In our tests on 40 insulators, half of 110 measured Raman lines were met within 1.4%, and nine in ten within 7%."}, "notes": ["Strongest means of largest area. Widths aren't calculated, and a narrow line may stand taller.", "Only a few kinds of bond are examined in naming a mode's motion, so it may also stretch others.", "Polar modes are given at their transverse frequencies, with only the Raman area that is scattered within about 15 cm⁻¹ of those. Their longitudinal and oblique waves scatter at other frequencies, and are left out of the lines, the total and the shares.", "Stability away from Γ wasn't calculated.", "The remaining notes are on the crystal's structure and ground state.", "r²SCAN+rVV10 puts Cu's and Ag's filled d levels too high, so such a compound's gap is typically 0.6 to 1.1 eV too narrow, and can close."], "caution": "Some of these results are doubtful; see the notes after them.", "structure": {"cell": {"a": 6.027, "c": 33.686}, "sites": [["Ag", "2a", 0, 0, 0], ["Ag", "2c", 0, 0.5, 0.25], ["Ag", "4e", 0, 0, 0.3364], ["Ag", "4f", 0, 0.5, 0.5798], ["In", "4e", 0, 0, 0.166], ["Ga", "2b", 0, 0, 0.5], ["Ga", "2d", 0, 0.5, 0.75], ["Ga", "4f", 0, 0.5, 0.0804], ["Se", "8g", 0.2189, 0.2512, 0.46], ["Se", "8g", 0.229, 0.2606, 0.1204], ["Se", "8g", 0.2341, 0.2666, 0.7904]], "relaxed_in": "r²SCAN+rVV10", "starting_structure": "a calculated one from the Materials Project"}, "values": {"lines_allowed_by_symmetry": 49, "strongest_line_cm-1": null, "strongest_line_percent_of_area": null, "strongest_line_efficiency_1e-9_per_cm_per_sr": null, "total_efficiency_1e-9_per_cm_per_sr": null, "lines": [{"frequency_cm-1": 17, "symmetry": "E", "area_percent_of_strongest": null, "kinetic_energy_and_motion": "Ag 65%, Se 32%"}, {"frequency_cm-1": 19, "symmetry": "E", "area_percent_of_strongest": null, "kinetic_energy_and_motion": "Ag 66%, Se 31%"}, {"frequency_cm-1": 20, "symmetry": "E", "area_percent_of_strongest": null, "kinetic_energy_and_motion": "Ag 63%, Se 32%"}, {"frequency_cm-1": 35, "symmetry": "E", "area_percent_of_strongest": null, "kinetic_energy_and_motion": "Ag 36%, Se 36%, In 18%"}, {"frequency_cm-1": 38, "symmetry": "E", "area_percent_of_strongest": null, "kinetic_energy_and_motion": "Ag 43%, Se 35%"}, {"frequency_cm-1": 41, "symmetry": "A", "area_percent_of_strongest": null, "kinetic_energy_and_motion": "Ag 67%, Se 22%"}, {"frequency_cm-1": 41, "symmetry": "B", "area_percent_of_strongest": null, "kinetic_energy_and_motion": "Ag 74%, Se 19%"}, {"frequency_cm-1": 46, "symmetry": "A", "area_percent_of_strongest": null, "kinetic_energy_and_motion": "Ag 72%, Se 18%"}, {"frequency_cm-1": 47, "symmetry": "B", "area_percent_of_strongest": null, "kinetic_energy_and_motion": "Ag 72%, Se 17%"}, {"frequency_cm-1": 50, "symmetry": "B", "area_percent_of_strongest": null, "kinetic_energy_and_motion": "Ag 53%, Se 20%, Ga 16%"}, {"frequency_cm-1": 54, "symmetry": "B", "area_percent_of_strongest": null, "kinetic_energy_and_motion": "Ag 78%"}, {"frequency_cm-1": 60, "symmetry": "E", "area_percent_of_strongest": null, "kinetic_energy_and_motion": "Se 31%, In 28%, Ag 22%"}, {"frequency_cm-1": 64, "symmetry": "E", "area_percent_of_strongest": null, "kinetic_energy_and_motion": "Se 32%, Ga 25%, In 25%"}, {"frequency_cm-1": 69, "symmetry": "A", "area_percent_of_strongest": null, "kinetic_energy_and_motion": "Se 44%, In 29%, Ga 18%"}, {"frequency_cm-1": 74, "symmetry": "B", "area_percent_of_strongest": null, "kinetic_energy_and_motion": "Se 51%, Ga 38%"}, {"frequency_cm-1": 76, "symmetry": "E", "area_percent_of_strongest": null, "kinetic_energy_and_motion": "Ga 36%, Se 32%, Ag 27%"}, {"frequency_cm-1": 122, "symmetry": "E", "area_percent_of_strongest": null, "kinetic_energy_and_motion": "Ag 47%, Se 27%"}, {"frequency_cm-1": 124, "symmetry": "A", "area_percent_of_strongest": null, "kinetic_energy_and_motion": "Se 42%, Ga 25%, In 17%"}, {"frequency_cm-1": 126, "symmetry": "B", "area_percent_of_strongest": null, "kinetic_energy_and_motion": "Se 45%, Ga 28%, Ag 15%"}, {"frequency_cm-1": 127, "symmetry": "E", "area_percent_of_strongest": null, "kinetic_energy_and_motion": "Ag 47%, Se 29%"}, {"frequency_cm-1": 135, "symmetry": "E", "area_percent_of_strongest": null, "kinetic_energy_and_motion": "Ag 42%, Se 36%, Ga 21%"}, {"frequency_cm-1": 147, "symmetry": "B", "area_percent_of_strongest": null, "kinetic_energy_and_motion": "Se 45%, Ag 22%, Ga 22%"}, {"frequency_cm-1": 150, "symmetry": "B", "area_percent_of_strongest": null, "kinetic_energy_and_motion": "Se 68%, Ag 19%"}, {"frequency_cm-1": 153, "symmetry": "B", "area_percent_of_strongest": null, "kinetic_energy_and_motion": "Se 86%"}, {"frequency_cm-1": 153, "symmetry": "A", "area_percent_of_strongest": null, "kinetic_energy_and_motion": "Se 89%"}, {"frequency_cm-1": 154, "symmetry": "A", "area_percent_of_strongest": null, "kinetic_energy_and_motion": "Se 96%"}, {"frequency_cm-1": 156, "symmetry": "E", "area_percent_of_strongest": null, "kinetic_energy_and_motion": "Se 70%, Ag 29%"}, {"frequency_cm-1": 156, "symmetry": "B", "area_percent_of_strongest": null, "kinetic_energy_and_motion": "Se 81%, Ag 18%"}, {"frequency_cm-1": 158, "symmetry": "E", "area_percent_of_strongest": null, "kinetic_energy_and_motion": "Se 68%, Ag 31%"}, {"frequency_cm-1": 158, "symmetry": "A", "area_percent_of_strongest": null, "kinetic_energy_and_motion": "Se 80%, Ag 19%"}, {"frequency_cm-1": 160, "symmetry": "E", "area_percent_of_strongest": null, "kinetic_energy_and_motion": "Se 68%, Ag 31%"}, {"frequency_cm-1": 172, "symmetry": "A", "area_percent_of_strongest": null, "kinetic_energy_and_motion": "Se 100%"}, {"frequency_cm-1": 181, "symmetry": "B", "area_percent_of_strongest": null, "kinetic_energy_and_motion": "Se 99%"}, {"frequency_cm-1": 182, "symmetry": "A", "area_percent_of_strongest": null, "kinetic_energy_and_motion": "Se 97%"}, {"frequency_cm-1": 194, "symmetry": "B", "area_percent_of_strongest": null, "kinetic_energy_and_motion": "Se 96%"}, {"frequency_cm-1": 194, "symmetry": "A", "area_percent_of_strongest": null, "kinetic_energy_and_motion": "Se 96%"}, {"frequency_cm-1": 202, "symmetry": "A", "area_percent_of_strongest": null, "kinetic_energy_and_motion": "Se 100%"}, {"frequency_cm-1": 210, "symmetry": "E", "area_percent_of_strongest": null, "kinetic_energy_and_motion": "Se 59%, In 37%"}, {"frequency_cm-1": 212, "symmetry": "E", "area_percent_of_strongest": null, "kinetic_energy_and_motion": "Se 60%, In 38%"}, {"frequency_cm-1": 218, "symmetry": "B", "area_percent_of_strongest": null, "kinetic_energy_and_motion": "Se 66%, In 29%"}, {"frequency_cm-1": 225, "symmetry": "A", "area_percent_of_strongest": null, "kinetic_energy_and_motion": "Se 66%, In 31%"}, {"frequency_cm-1": 238, "symmetry": "B", "area_percent_of_strongest": null, "kinetic_energy_and_motion": "Ga 50%, Se 50%; stretches Ga–Se"}, {"frequency_cm-1": 240, "symmetry": "E", "area_percent_of_strongest": null, "kinetic_energy_and_motion": "Se 56%, Ga 44%; stretches Ga–Se"}, {"frequency_cm-1": 242, "symmetry": "E", "area_percent_of_strongest": null, "kinetic_energy_and_motion": "Ga 55%, Se 44%; stretches Ga–Se"}, {"frequency_cm-1": 242, "symmetry": "B", "area_percent_of_strongest": null, "kinetic_energy_and_motion": "Ga 50%, Se 49%; stretches Ga–Se"}, {"frequency_cm-1": 244, "symmetry": "E", "area_percent_of_strongest": null, "kinetic_energy_and_motion": "Ga 58%, Se 41%; stretches Ga–Se"}, {"frequency_cm-1": 250, "symmetry": "E", "area_percent_of_strongest": null, "kinetic_energy_and_motion": "Ga 62%, Se 37%; stretches Ga–Se"}, {"frequency_cm-1": 253, "symmetry": "A", "area_percent_of_strongest": null, "kinetic_energy_and_motion": "Se 51%, Ga 47%; stretches Ga–Se"}, {"frequency_cm-1": 255, "symmetry": "B", "area_percent_of_strongest": null, "kinetic_energy_and_motion": "Se 51%, Ga 48%; stretches Ga–Se"}], "optical_modes_by_where_symmetry_allows_them": {"Raman": "13A", "Raman and infrared": "16B + 20E"}, "mean_electronic_permittivity": 7.92}, "ground_state": {"method": "r²SCAN+rVV10", "program": "dft", "energy_above_hull_meV_per_atom": 1, "magnetic_order": "none"}, "notes_on_the_results": {"notes": ["In r²SCAN+rVV10 the least direct gap is only 0.68 eV, under our limit of 0.7 eV, below which a response of third order depends strongly on the gap, and may not be converged. So the lines' areas are unsettled, and nothing that rests on them counts as a value.", "Its lines under 50 cm⁻¹ aren't counted among the strongest, in the shares or in the efficiencies. They lie close to the laser's own line, and their areas go nearly as the inverse square of an unsure frequency. As calculated, and in percent of the strongest line above 50 cm⁻¹, those areas are 4 at 17, 2 at 19, 3 at 20, under 1 at 35, under 1 at 38, under 1 at 41, under 1 at 41, under 1 at 46 and under 1 at 47 cm⁻¹.", "By the unsettled areas, the line of largest area above 50 cm⁻¹, at 172 cm⁻¹ and of symmetry A, has an efficiency of 9872 × 10⁻⁹ per cm and steradian, and 65% of the area of all the transverse lines above 50 cm⁻¹. Together, they have 15281 × 10⁻⁹ per cm and steradian.", "In the vibration at 172 cm⁻¹, with the largest move of an atom taken as 0.1 Å, the first-order changes of length include +0.03 to +0.04 Å for Ga–Se (2.41 to 2.42 Å long), +0.06 to +0.07 Å for In–Se (2.59 Å long) and −0.06 to −0.04 Å for Ag–Se (2.62 to 2.65 Å long, and changing most at 2.62).", "For the three strongest lines above 50 cm⁻¹ by the unsettled areas, the sites with at least 15% of the kinetic energy are: Se3 (46%), Se2 (36%) and Se1 (18%) in the A line at 172 cm⁻¹; Ag1 (29%) in the B line at 50 cm⁻¹; Se1 (49%) and Se2 (17%) in the E line at 160 cm⁻¹. An element's sites are numbered in the structure's order.", "With a least direct gap of only 0.68 eV in r²SCAN+rVV10, the Raman strengths are rough, and in our test a gap of 1.2 eV gave ZnO the wrong strongest line. They grow fast as a gap narrows, so any error in the gap shows in them, and a laser of 2.33 eV that is near the real gap, or above it, gives other strengths, by resonance.", "The lowest frequency is too near zero to tell whether the crystal would distort, since for such a vibration a real one under 20 cm⁻¹ can't be told from an imaginary one."]}, "run_times": {"this_property": ["r²SCAN+rVV10 finite-difference Γ-point phonons with their ground state (24 atoms, 72 k-points): 21 min on 16 vCPUs (AMD EPYC).", "r²SCAN DFPT permittivity and Born charges with their ground state (24 atoms, 72 k-points, further k-points of its own for the field's response): 13 s on one H100 GPU.", "r²SCAN DFPT Raman tensors and χ⁽²⁾ with their ground state (24 atoms, 4×4×4 k-mesh, 6×6×6 k-mesh for the density and further k-points of its own for the field's response): 2.5 h on 16 vCPUs (Intel Xeon).", "Together these used 46 vCPU-hours and 13 s of an H100."]}}